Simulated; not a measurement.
{"formula": "Ba3Sr3Sb2N2", "space_group": "P6_3/mmc", "property": "point defect", "of": {"defect": "Sr vacancy"}, "method": {"name": "r²SCAN+rVV10 supercell at one k-point, searched from several starting structures in PBEsol, corrected for its size, and set against HSE06's band edges", "program": "VASP 6.6.1, with our DFT code for the band edges and the permittivity, and pydefect 0.10.1 for the correction"}, "notes": ["Charges from +2 to −2 were calculated, in a supercell of 60 atoms whose images lie 12.6 Å apart. There, at one mean-value k-point, away from Γ, VASP relaxed 13 defect structures with PBEsol, and then, with r²SCAN+rVV10, the best at each charge that the defect held. A relaxation stops, often at its first step in the second functional, once it is predicted to gain under 4 meV more in the first or 8 meV in the second, and that gain is counted. One that runs out of steps may have up to 50 meV left. The size correction (after Kumagai and Oba) uses a static permittivity of 28 to 36 by axis.", "At a charge of 0 or above, the vacancy's holes can bond the anions around it in many ways. So further starting structures brought those anions together, or moved one towards the empty site. The most promising new structures, if any, were also relaxed in r²SCAN+rVV10, and count where it finds them clearly lower. A still lower one isn't ruled out.", "N₂ is taken as no richer than at 1000 K and 1 bar, and all else is at 0 K.", "The remaining notes are on the crystal's structure and ground state.", "Without spin–orbit coupling, a narrow gap in r²SCAN+rVV10 of a compound of Sb, Te, Hg or Tl can be too wide as well as too narrow."], "caution": "Some of these results are doubtful; see the notes after them.", "values": {"host_band_gap_eV": 1.34, "stable_charges": [0, -1, -2], "further_charges_may_be_stable": true, "transition_levels": [{"charges": "0/-1", "above_valence_band_eV": 0.0, "below_conduction_band_eV": 1.34, "kind": "shallow acceptor"}, {"charges": "-1/-2", "above_valence_band_eV": 0.02, "below_conduction_band_eV": 1.33, "kind": "shallow acceptor"}], "formation_energy_with_fermi_level_at_valence_band_top_eV": {"0": 2.8, "-1": 2.81, "-2": 2.83}, "formation_energy_with_fermi_level_in_mid_gap_eV": 1.48, "growth_for_these_energies": {"favours_the_defect": "most", "chemical_potentials_from_elements_at_0_K_eV": {"Sr": -0.98}, "in_equilibrium_with": ["the phases into which the crystal would decompose, in its place", "N₂ gas at 1000 K and 1 bar", "solid Ba₃SbN from the Materials Project", "solid Sr₃SbN from the Materials Project", "solid Ba₃Sb₂ from our own calculations"]}, "opposite_growth": {"chemical_potentials_from_elements_at_0_K_eV": {"Sr": -0.06}, "in_equilibrium_with": ["the phases into which the crystal would decompose, in its place", "elemental Ba", "solid Ba₃SbN from the Materials Project", "solid Sr₃SbN from the Materials Project"], "adds_to_formation_energy_eV": 0.92}}, "structure": {"cell": {"a": 7.428, "c": 12.553}, "sites": [["Ba", "6h", 0.8277, 0.6554, 0.25], ["Sr", "6g", 0.5, 0, 0], ["Sb", "2a", 0, 0, 0], ["Sb", "2c", "1/3", "2/3", 0.25], ["N", "4f", "1/3", "2/3", 0.6147]], "relaxed_in": "r²SCAN+rVV10", "starting_structure": "a calculated one from the Materials Project"}, "ground_state": {"method": "r²SCAN+rVV10", "program": "our DFT code", "energy_above_hull_meV_per_atom": 12, "magnetic_order": "none"}, "notes_on_the_results": {"notes": ["Aligned by the mean electrostatic potential, HSE06's valence-band top lies 0.32 eV below r²SCAN+rVV10's, and its conduction-band bottom 0.14 eV above r²SCAN+rVV10's, whose gap is 0.88 eV with the supercell's settings. These values leave out spin–orbit coupling, which narrows the ground state's gap by 0.06 eV. Unless it is said below, a deep level stays put while those edges move, so its depth changes by that edge's shift.", "The level (0/−1) is shallow: no deeper state of its hole was found by a search that began in PBEsol, and a hydrogen-like model with a calculated band mass of 0.3 free-electron masses binds it by under 0.01 eV. The level (−1/−2) is shallow: no deeper state of its hole was found by a search that began in PBEsol, and a hydrogen-like model with a calculated band mass of 0.3 free-electron masses binds it by roughly 0.018 eV.", "At a charge of −2, its 2 nearest N (at first 2.58 Å away) move about 0.15 Å outwards.", "These energies put the crystal 12 meV per atom above its competing phases of other formulas, which is within the functional's error, so it is taken as level with them, which narrows the chemical potentials' range or fixes them.", "With the Fermi level at the valence-band top, Ba on Sr's site and a distant vacancy of Ba together cost 0.6 eV less, so there this vacancy may turn into such a pair.", "With the Fermi level at the valence-band top, the formation energy is 3.12 eV at a charge of +1. By these runs that charge is never stable, and in a larger cell the defect may not keep it."], "on_the_method": {"known_error": "This sort of defect wasn't checked systematically, but donors' levels deeper than 0.1 eV were 0.4 eV from measured ones on average, and anion vacancies' 0.6 eV; formation energies were 0.5 eV off for Schottky and Frenkel pairs, nearly all in halides, and a like calculation of neutral oxygen vacancies was 0.8 eV off."}}, "run_times": {"this_property": ["Our DFT code, r²SCAN single point, 2 runs (20 atoms): 14 s (18 k-points) and 14 s (75 k-points) on 4 vCPUs (Intel Xeon 6975P-C).", "Our DFT code, r²SCAN single point with band energies, 2 runs (20 atoms, 75 k-points): 14 s (bands at 3 k-points) and 87 s (bands at 48 k-points) on 4 vCPUs (Intel Xeon).", "Our DFT code, HSE06 single point with band energies (20 atoms, 48 k-points, bands at 2 k-points): 4.2 min on 32 vCPUs (Intel Xeon).", "Our DFT code, r²SCAN single point with band energies (20 atoms, 48 k-points, bands at 4 k-points): 29 s on 4 vCPUs (Intel Xeon).", "Our DFT code, r²SCAN DFPT Γ-point phonons, permittivity and Born charges with their ground state (20 atoms, 75 k-points, further k-points of its own for the field's response): 6.2 min on 16 vCPUs (Intel Xeon).", "pydefect, finite-size charge corrections, 13 runs: 2 to 4 s each on 4 vCPUs, summing to 38 s.", "Its runs, timed or not, include those on the perfect crystal, and any on an element, but not those behind its hull of competing phases."]}}